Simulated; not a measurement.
{"formula": "RhPSe", "space_group": "P2_13", "property": "point defect", "of": {"defect": "F on Se's site"}, "method": {"name": "r²SCAN supercell at one k-point, searched from several starting structures in PBEsol, corrected for its size, and set against HSE06's band edges", "program": "VASP 6.6.1, with our DFT code for the band edges and the permittivity, our DFT code for the search for higher spins, and pydefect 0.10.1 for the correction", "known_error": "Twenty donors' levels were 0.15 eV from measured ones on average, but the seven deeper than 0.1 eV were 0.4 off and the worst 1.4; formation energies were 0.5 eV off for Schottky and Frenkel pairs, nearly all in halides, and a like calculation of neutral oxygen vacancies was 0.8 eV off."}, "notes": ["Charges from +1 to −1 were calculated, in a supercell of 48 atoms whose images lie 10.1 Å apart. There, at one mean-value k-point, away from Γ, VASP relaxed eleven defect structures with PBEsol, and then, with r²SCAN, the best at each charge that the defect held. A relaxation stops, often at its first step in the second functional, once it is predicted to gain under 4 meV more in the first or 8 meV in the second, and that gain is counted. One that runs out of steps may have up to 50 meV left. The size correction (after Kumagai and Oba) uses a static permittivity of 20.", "F₂ is taken as no richer than at 1000 K and 1 bar, and all else is at 0 K.", "Only the nearest neighbours are listed, so longer bonds may be left out.", "The remaining notes are on the crystal's structure and ground state.", "A real form can lie above another if it is made at high pressure or temperature. DFT can also misrank two forms, as r²SCAN puts rutile above anatase, and hcp Co above bcc.", "The gap in r²SCAN is typically 20 to 30% too narrow, by our tests."], "caution": "Some of these results are doubtful; see the notes after them.", "values": {"host_band_gap_eV": 1.85, "stable_charges": null, "transition_levels": [{"charges": "+1/0", "above_valence_band_eV": 1.5, "below_conduction_band_eV": 0.35}], "formation_energy_with_fermi_level_at_valence_band_top_eV": {"+1": 1.08, "0": 2.58}, "formation_energy_with_fermi_level_in_mid_gap_eV": 2.0, "growth_for_these_energies": {"favours_the_defect": "most", "chemical_potentials_from_elements_at_0_K_eV": {"F": -3.23, "Se": -0.63}, "in_equilibrium_with": ["solid RhP₂ from the Materials Project", "solid PF₅ from the Materials Project", "solid Rh₂P from the Materials Project"]}, "unpaired_electrons": {"+1": 0, "0": 1}, "capture_of_a_carrier": {"charge_before": 0, "captures": "hole", "zero_phonon_line_eV": 1.5, "relaxation_energy_eV": 0.48, "mean_phonon_energy_meV": 18, "huang_rhys_factor": 26.7, "classical_barrier_to_nonradiative_capture_eV": 0.54, "emission_peak_if_radiative_eV": 1.02, "emission_width_at_300_K_eV": 0.38}}, "structure": {"cell": {"a": 5.826}, "sites": [["Rh", "4a", 0.0138, 0.0138, 0.0138], ["P", "4a", 0.6135, 0.6135, 0.6135], ["Se", "4a", 0.3847, 0.3847, 0.3847]], "relaxed_in": "r²SCAN", "starting_structure": "a calculated one from the Materials Project"}, "ground_state": {"method": "r²SCAN", "program": "our DFT code", "energy_above_hull_meV_per_atom": 20, "magnetic_order": "none"}, "notes_on_the_results": {"notes": ["Aligned by the mean electrostatic potential, HSE06's valence-band top lies 0.29 eV below r²SCAN's, and its conduction-band bottom 0.18 eV above r²SCAN's, whose gap is 1.38 eV with the supercell's settings. Unless it is said below, a deep level stays put while those edges move, so its depth changes by that edge's shift.", "It isn't known whether the defect can turn negative.", "At a charge of +1, it has 1 P at 1.75 Å and 1 Rh at 2.69 Å, where Se had 1 P at 2.31 Å and 3 Rh at 2.51 Å (of which 2 Rh are now 2.73 to 2.76 Å away), and lies 0.5 Å off the site. At a charge of 0, with one unpaired electron and 42% of the atoms' spin on one P, it has 3 Rh at 2.41 to 2.52 Å and 1 P at 2.63 Å, where Se had 1 P at 2.31 Å and 3 Rh at 2.51 Å, and lies 0.3 Å off the site.", "Where a closed shell's last filled and first empty orbitals lay close in energy and were at least partly localised, our DFT code relaxed it in r²SCAN both without spin and as a triplet. For the charge of −1, where they lay 0.13 eV apart, the triplet was then relaxed in VASP too, and there it puts an electron into the conduction band, and so isn't counted as a state of the defect; its total energy is 0.15 eV lower than the closed shell's. With the true, wider gap the defect might hold such a triplet, so the spin at −1 is unsure in r²SCAN. No state with opposed spins and no net moment was sought.", "For the charge of −1 the higher spin is passed over only for how its spread carriers are counted. With the true, wider gap the defect might hold them otherwise than in r²SCAN, and that spin might then be the lower. So the energy at a charge of −1 turns on that, and isn't settled. That leaves the list of stable charges unsettled.", "At a charge of 0 the defect can capture a hole from the valence-band top, which frees 1.50 eV. The atoms then move, by 3.8 amu^½ Å in mass-weighted distance, and give 0.48 eV to phonons, so the emission peaks at 1.02 eV. By the forces that set off that motion, the phonons' mean energy is 18 meV, and so the Huang–Rhys factor is 27. That makes the band 0.22 eV wide at half its height in the cold, and 0.38 eV at 300 K. The two states' parabolas cross 0.54 eV up, which is the classical barrier to capture without light. Any error in HSE06's gap passes into these energies. Stiff modes rule the phonons' mean energy, so the Huang–Rhys factor is a lower bound. In our tests in GaN, this method's emission peaks were 0.15 to 0.9 eV too low.", "This method has missed carriers that trap themselves on low-spin Co in its oxides, so it may miss one on Rh here, and a level near a band edge may in truth be deeper. At a charge of −1 the extra electrons spread widely from each of the search's usual starting structures that settled in PBEsol, whose conduction band lies too low. So four distorted starting structures were relaxed again at a k-point where that band lies 0.13 eV higher. None gave a settled structure with those electrons localised in the gap. A DX centre isn't ruled out.", "This method gives each carrier all of its band edge's move from r²SCAN to HSE06, or none of it, though a carrier may really take a part. Carriers in a wide orbital are given all of it, which raises the calculated state by 0.4 eV at a charge of −1, and may be too much. So the energy at a charge of −1 turns on that, and isn't settled.", "These numbers aren't settled, and are only for information. The charges that came out stable are +1 and 0. With the Fermi level at the valence-band top, the formation energy came out at 4.63 eV at a charge of −1.", "The remaining notes are on the crystal's structure and ground state.", "The crystal lies 20 meV per atom above another structure of this formula, one from Alexandria in space group Pca2_1."]}, "run_times": {"this_property": ["Our DFT code, r²SCAN single point (12 atoms, 54 k-points): 7 s on 4 vCPUs (AMD EPYC).", "Our DFT code, HSE06 single point with band energies (12 atoms, 5×5×5 k-mesh, bands at 3 k-points): 1.7 min on 16 vCPUs (AMD EPYC).", "Our DFT code, r²SCAN single point with band energies (12 atoms, 5×5×5 k-mesh, bands at 4 k-points): 11 s on 4 vCPUs (AMD EPYC).", "Our DFT code, r²SCAN DFPT Γ-point phonons, permittivity and Born charges with their ground state (12 atoms, 5×5×5 k-mesh, further k-points of its own for the field's response): 39 s on 16 vCPUs (AMD EPYC).", "pydefect, finite-size charge corrections, 14 runs: 1 to 3 s each on 4 vCPUs, summing to 28 s.", "Our DFT code, r²SCAN relaxation of a supercell's atoms, to compare its spins, 2 runs (48 atoms, 1 k-point): 2.8 min (3 steps) and 9.6 min (spin-polarised, 5 steps) on 4 vCPUs (Intel Xeon).", "Its runs, timed or not, include those on the perfect crystal, and any on an element, but not those behind its hull of competing phases."]}}